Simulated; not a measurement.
{"formula": "K2AcSbTe4", "space_group": "P2/m", "property": "refractive index and optical absorption", "method": {"name": "r²SCAN+rVV10 by independent particles, moved to HSE06's gap, without excitons, local fields, phonons or spin–orbit coupling", "program": "dft", "known_error": "In our tests on 54 crystals with direct gaps over 1.2 eV, it missed the refractive index measured below the gap by 3% on average, while Abbe numbers were about a quarter too high, and absorption near the edge was often only half the measured."}, "notes": ["If p, d or f levels of Sb and Te form a band edge, spin–orbit coupling mixes them, which can shrink the spread between polarisations.", "The onsets share the error of HSE06's gap. In our tests on 150 semiconductors to which it gave 1 to 4 eV, HSE06 missed the measured gap by 0.3 eV on average, and was up to about 1 eV too narrow in ionic ones.", "Coordinates of k are in the reciprocal axes of the conventional cell.", "The remaining notes are on the crystal's structure and ground state.", "The gap in r²SCAN+rVV10 is typically 20 to 30% too narrow, by our tests.", "With spin–orbit coupling a gap in r²SCAN+rVV10 is usually too narrow, so it needn't be nearer the real one than the gap without."], "caution": "Some of these results are doubtful; see the notes after them.", "values": {"refractive_index_at_long_wavelengths": 2.91, "electronic_permittivity": 8.49, "refractive_index_at_589_nm": 3.78, "refractive_index_at_589_nm_by_polarisation": {"nearly perpendicular to the ab plane": 3.23, "at 5° from a": 3.81, "along b": 4.22}, "birefringence_at_long_wavelengths": 0.35, "birefringence_at_589_nm": 0.99, "abbe_number": null, "onset_of_direct_absorption_at_1_per_μm_eV": 2.02, "onset_above_band_gap_eV": 0.4, "onset_of_direct_absorption_at_10_per_μm_eV": 2.33, "direct_absorption_at_589_nm_per_μm": 1.6, "efficiency_of_an_ideal_solar_cell_0.5_μm_thick_by_direct_absorption_percent": 17.6}, "structure": {"cell": {"a": 8.08, "b": 4.645, "c": 8.559, "beta": 108.24}, "sites": [["K", "1a", 0, 0, 0], ["K", "1e", 0.5, 0.5, 0], ["Ac", "1f", 0, 0.5, 0.5], ["Sb", "1g", 0.5, 0, 0.5], ["Te", "2m", 0.2583, 0, 0.723], ["Te", "2n", 0.2788, 0.5, 0.2868]], "relaxed_in": "r²SCAN+rVV10", "starting_structure": "a calculated one from the Alexandria database"}, "ground_state": {"method": "r²SCAN+rVV10", "program": "dft", "energy_above_hull_meV_per_atom": 29, "magnetic_order": "none"}, "notes_on_the_results": {"notes": ["Every transition is moved up by 0.27 eV, which makes the least direct gap 1.90 eV, as in HSE06. The band gap in HSE06 is 1.63 eV, and without phonons nothing is absorbed between the two.", "The transition across r²SCAN+rVV10's least direct gap, at the zone-boundary point k = (0.5, 0, 0), is allowed: its Kane energy 2|p|²/m is 1.36 eV, as a mean over polarisations.", "Some polarisation reaches 1 per μm at 1.93 eV, and at 2.23 eV all of them do, a spread of 0.31 eV. The first polarisation lies nearly perpendicular to the bc plane and the last at 5° from c, 77° apart.", "Up to 9 eV, the mean ε₂, smoothed by 0.1 eV, has peaks of 14 at 2.7 eV, 18 at 3.3 eV and 7.3 at 6.3 eV.", "Light of 589 nm lies above the direct gap, so the index there is the real part of a complex one, which we haven't tested and which can change fast with the wavelength. The mean index rises by 0.9512 from 656 to 486 nm, for an Abbe number of 2.9, which doesn't count, since the crystal absorbs at or near those wavelengths.", "Sunlight (AM1.5G) offers 24.7 mA/cm² above the band gap of 1.63 eV, of which a film 500 nm thick on a mirror, with no reflection at its front, absorbs 14.6 by direct transitions. With only the radiative loss of a perfect absorber with that gap, a film's efficiency would be 17.6%.", "Spin–orbit coupling, which is left out, narrows the least direct gap by 0.21 eV, and may move the onsets by as much. The absorption at 589 nm could then be much stronger."]}, "run_times": {"this_property": ["HSE06 single point with band energies (8 atoms, 54 k-points, bands at 9 k-points): 40 s on 32 vCPUs (Intel Xeon).", "r²SCAN+rVV10 single point with independent-particle optics, 2 runs (8 atoms, 54 k-points): 48 s (1 k-point for the optics, 30 empty bands) and 26 min (64 empty bands, k·p interpolation between the k-points) on 4 vCPUs (Intel Xeon).", "Together these used 2.2 vCPU-hours."]}}